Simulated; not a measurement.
{"formula": "MgIr2Si", "space_group": "Fm-3m", "property": "plasma frequency and Fermi velocity", "method": {"name": "r²SCAN", "program": "Our DFT code and BoltzTraP2 26.3.1", "known_error": "In our tests on 28 metals, its plasma frequencies missed the measured ones by 13% in the median and were mostly too high, most of all in the magnets Fe and FeSn, at 1.7 and 2.6 times the measured."}, "notes": ["BoltzTraP2 interpolated the bands from 816 irreducible k-points. The sums over the Fermi surface are at 300 K, without spin–orbit coupling. The plasma frequency is Drude's, unscreened. All electrons are taken to have one mean free path λ, which isn't calculated. Correlations that make electrons heavier are left out."], "caution": "The crystal's structure or ground state is in some doubt; see the notes after the results.", "values": {"plasma_frequency_eV": 4.06, "rms_fermi_velocity_1e5_m_per_s": 6.54, "resistivity_times_mean_free_path_1e-16_ohm_m2": 24.7}, "structure": {"cell": {"a": 5.978}, "sites": [["Mg", "4a", 0, 0, 0], ["Ir", "8c", 0.25, 0.25, 0.25], ["Si", "4b", 0.5, 0.5, 0.5]], "relaxed_in": "r²SCAN", "starting_structure": "a calculated one from the Open Quantum Materials Database"}, "ground_state": {"method": "r²SCAN", "program": "our DFT code", "energy_above_hull_meV_per_atom": 69, "magnetic_order": "none"}, "repeats": [{"of": "a sum over the Fermi surface", "report": ["Fermi surface at 300 K, on the structure that our DFT code relaxed, by BoltzTraP2 on VASP's bands in r²SCAN without spin–orbit coupling.", "The plasma frequency is 4.13 eV in all directions. The root-mean-square velocity is 6.71 × 10⁵ m/s. On its own k-mesh and at 300 K, this sum has 0.19 states per eV and atom at the Fermi level.", "With one mean free path for all electrons, the resistivity times that path is 24.6 × 10⁻¹⁶ Ω m² in all directions.", "Each run chooses its own uniform k-mesh, which here has 4,096 points, so part of any difference from another run may be the mesh's."], "run_times": {"this_calculation": ["BoltzTraP2, band interpolation and Boltzmann transport, 2 runs (4 atoms, 5 bands): 8 s (56 irreducible k-points) and 9 s (145 irreducible k-points) on 4 vCPUs (AMD EPYC)."]}}], "notes_on_the_results": {"notes": ["On their own k-mesh, these sums have 0.20 states per eV and atom at the Fermi level.", "The remaining notes are on the crystal's structure and ground state.", "Another structure of this formula, one from Alexandria in space group P4/mmm, lies 45 meV per atom below the crystal."]}, "run_times": {"this_property": ["Our DFT code, r²SCAN single point with band energies, 7 runs (4 atoms, 9×9×9 k-mesh): from 6 s (bands at 56 k-points) to 14 s (bands at 816 k-points) on 4 vCPUs (Intel Xeon), summing to 66 s.", "BoltzTraP2, band interpolation and Boltzmann transport, 4 runs (4 atoms, 5 bands): from 9 s (56 irreducible k-points) to 16 s (816 irreducible k-points) on 4 vCPUs (AMD EPYC), summing to 46 s.", "Together these used 7.5 vCPU-minutes."]}}